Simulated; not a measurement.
{"step": "Al(CH3CH(CH2)CH3)(Me-amd)* → Al(Me-amd)* + CH3CH(CH2)CH3*", "abbreviations": {"CH3CH(CH2)CH3": "isobutyl, C4H9", "Me-amd": "N,N'-dimethylacetamidinate, C4H9N2"}, "face": "RuAl(110)", "about": "Part of a network of reactions for the thermal atomic layer deposition of RuAl on itself. The slab was cut from the crystal at rev-vdW-DF2's lattice (a = 2.993 Å), and is 6.3 Å thick, with its lowest 50% of atoms held and Al and Ru outermost. In rev-vdW-DF2 its surface energy is 42% above that of the lowest face that was tried, (100), at chemical potentials midway between those of the film's equilibria with its two neighbouring solids. In rev-vdW-DF2's tests of this slab with Cl, CO and an adatom, a finer k-mesh than the energies' moved an energy of adsorption by up to 0.007 eV (0.4%), a wider cell (where the site was the same) by 0.01 eV (0.6%), and more held layers by 0.05 eV (2.7%), where the percentages are of those energies' mean size. The clean slab has no moment in rev-vdW-DF2, but r²SCAN+rVV10 has a magnetic state that is 1 meV an atom lower, which isn't used.", "method": "Plane-wave PAW DFT in our DFT code. rev-vdW-DF2 made the structures and vibrations, from starts that learned potentials proposed, and r²SCAN+rVV10, optB88-vdW and RPBE are single points on those structures. optB88-vdW is close kin to rev-vdW-DF2, so their agreement shows little, and RPBE has no dispersion, so it binds large fragments too weakly. A star marks what is adsorbed. Each fragment is alone in its cell on a clean face, where a film that grows is crowded and rough. Energies are electronic, with no zero-point energy unless they say so. The slab is Al56Ru56, with its lowest 56 atoms held, in a cell of 1.77 nm² by 25 Å, with a dipole correction. Its k-mesh is 2×2 shifted for structures and 3×3 shifted for energies, which are extrapolated from a Gaussian smearing of 0.2 eV. Each energy had a search for lower electronic states. rev-vdW-DF2's also tested for a magnet, and the other methods have spin only where it found one. Wavenumbers are with the slab held still, so by the reduced mass the stretch of a bond to one of its atoms is too low, by up to about half where that atom is much the lighter. Reactants and products are each at their lowest found, and apart, from runs that aren't among those timed here. Atoms count as bonded within 1.22 times the sum of their covalent radii plus 0.1 Å, and hollows of different stacking aren't told apart.", "search": "The learned potential PET-MAD began 18 scans and 40 guesses with the bonds half made, and refined the lowest, which it also tried at 24 other places. Another learned potential climbed from 32 copies of the lowest tops. DFT tried 3 of the lowest paths, and a lower one may exist. Moves between sites and conformers are taken to be faster than the step. One calculator jumped between all these structures, which is the likely cause of any warning on its trajectory's energy.", "known_errors": ["Against 15 barriers of small molecules on Ru, Rh, Ir and NiAl, derived from measurements (three are those of functionals that match molecular beams, one of them RPBE), the mean absolute error was 0.41 eV (46% of the mean size) in rev-vdW-DF2, 0.50 (55%) in r²SCAN+rVV10, 0.35 (39%) in optB88-vdW and 0.16 (18%) in RPBE. On average rev-vdW-DF2 put the 7 from the gas 0.56 eV (77%) too low, the 5 splittings on the surface 0.29 eV (31%) too low and the 3 recombinations 0.28 eV (22%) too high. In rev-vdW-DF2, 29 differences between them of over 0.2 eV (0.87 on average) were 58% off, and 86% had the right sign. So rev-vdW-DF2 missed our pass mark (0.2 eV and 25%, with differences under 50% off and 85% right in sign). RPBE met it. Trends between faces are barely tested. No measured case had a halogen, a precursor or a large ligand, or was on Mo or a silicide.", "In all 26 whole reactions that were checked against tabulated enthalpies (of metal halides, carbonyls and RuO₄), all four methods put the way from the gaseous precursor to the film too far uphill, by a mean 1.6 to 1.9 eV a molecule (47% to 57% of the mean size). Their spread doesn't show this error, and how it's shared among the steps is unknown.", "A random 162 steps were searched again on PET-MAD alone, about three times as hard and from another seed. In rev-vdW-DF2 its top was over 0.1 eV lower (about 14% of a typical barrier) in 24, and that much higher in 11. Only 10 of the lower ones were converged saddles that lead to the products, and those were at most 0.5 eV lower.", "As a test of the program alone, VASP made r²SCAN+rVV10 single points on the same structures for 1099 steps of smaller fragments without spin. Its barriers differed from our DFT code's by a mean 0.004 eV (0.6% of their mean size), and by at most 0.03."], "outcome": "The top is a saddle that was converged on DFT's forces, with a negative curvature along its mode. DFT relaxations from its two sides gave the structures before and after it. Those could stop at 0.05 eV/Å, so either may be a shelf and no true minimum.", "top_above_the_reactants_eV": {"rev-vdW-DF2": 0.36, "r²SCAN+rVV10": 0.36, "optB88-vdW": 0.39, "RPBE": -0.01, "range": "0.40 eV, 143% of their mean size (0.03 eV without RPBE)"}, "reaction_energy_eV": {"rev-vdW-DF2": -0.07, "r²SCAN+rVV10": -0.17, "optB88-vdW": 0.11, "RPBE": -0.49, "range": "0.60 eV, 286% of their mean size (0.28 eV without RPBE)", "signs": "differ"}, "rates": {"about": "By transition-state theory, at kT/h over the highest in free energy of the top and the two sides, with no tunnelling, diffusion or count of equivalent paths. Where two fragments meet, a constant is per site, and is to be multiplied by both coverages. The adsorbate's atoms vibrate harmonically on a rigid slab, with imaginary modes and those under 50 cm⁻¹ raised to that, which understates the entropy of what is loosely bound.", "°C": [200, 300, 400], "forward": {"rev-vdW-DF2_zero_point_change_to_the_top_eV": 0.02, "rev-vdW-DF2_prefactor_over_the_top_at_300_°C_per_s": "2.8e+13", "log10_rate_constant_per_s": {"rev-vdW-DF2": [9.4, 10.1, 10.7], "r²SCAN+rVV10": [9.3, 10.1, 10.6], "optB88-vdW": [9.1, 9.9, 10.4], "RPBE": [13.0, 13.1, 13.1], "range": [3.9, 3.2, 2.7], "range_without_RPBE": [0.3, 0.2, 0.3]}}, "backward": {"rev-vdW-DF2_zero_point_change_to_the_top_eV": 0.05, "rev-vdW-DF2_prefactor_over_the_top_at_300_°C_per_s": "5.0e+12", "log10_rate_constant_per_s": {"rev-vdW-DF2": [7.6, 8.5, 9.1], "r²SCAN+rVV10": [6.4, 7.6, 8.3], "optB88-vdW": [9.2, 9.8, 10.3], "RPBE": [6.7, 7.7, 8.5], "range": [2.8, 2.2, 2.0], "range_without_RPBE": [2.8, 2.2, 2.0]}}}, "in_rev-vdW-DF2": {"apart": {"Al(CH3CH(CH2)CH3)(Me-amd)*": "Al to 1 Al and 2 Ru; N to 1 Ru", "Al(Me-amd)*": "Al to 2 Al and 2 Ru", "CH3CH(CH2)CH3*": "C to 1 Al and 2 Ru; H to 1 Ru (×2); C to 1 Ru"}, "along_the_path": {"before": {"eV_against_the_top_on_the_structures_mesh": -0.08, "parting_Al1–C2_Å": 2.07, "bonded": "Al to 2 Al and 2 Ru; C to 1 Ru"}, "top": {"eV_against_the_top_on_the_structures_mesh": 0.0, "parting_Al1–C2_Å": 2.38, "bonded": "Al to 2 Al and 2 Ru; C to 1 Ru"}, "after": {"eV_against_the_top_on_the_structures_mesh": -0.21, "parting_Al1–C2_Å": 3.06, "bonded": "Al to 2 Al and 2 Ru; C to 2 Ru; H to 1 Ru"}}, "at_the_top": {"bonds_to_the_slab_Å": {"Al1–Ru(s)": [2.41, 2.58], "Al1–Al(s)": [2.91, 2.95], "C2–Ru(s)": [2.32]}, "own_bonds_Å": {"Al1–C2": 2.38, "C2–C5": 1.56, "C5–C7": 1.52, "C5–C11": 1.53, "Al1–N19": 1.93, "C15–N19": 1.45, "Al1–C20": 2.34, "N19–C20": 1.34, "C20–C21": 1.49, "Al1–N25": 1.94, "C20–N25": 1.34, "N25–C26": 1.45}, "bader_charge_e": 0.79, "bader_charges_e": {"Al1": 2.07, "C2": -0.42, "C5": 0.07, "C7": 0.01, "C11": 0.02, "C15": 0.36, "N19": -1.35, "C20": 0.97, "C21": 0.01, "N25": -1.36, "C26": 0.36}, "work_function_eV": {"clean": 4.91, "with_it": 3.98}, "d_band_centre_of_the_bonded_atoms_when_clean_eV": -0.83, "largest_move_of_a_slab_atom_Å": 0.23, "wavenumbers_cm-1": "108i 35 42 46 54 65 76 79 89 107 110 115 142 147 181 202 222 235 245 267 283 289 333 367 396 501 510 555 582 584 598 779 799 894 905 933 939 972 1006 1049 1062 1083 1100 1124 1136 1138 1146 1185 1246 1278 1305 1327 1342 1346 1363 1377 1400 1412 1419 1424 1431 1434 1438 1440 1444 1446 1447 1490 1498 2549 2893 2894 2896 2909 2920 2925 2938 2946 2949 2951 2962 2981 2991 2996 3000 3014 3053", "structure_Å": "Al1 0.00 0.00 2.02; C2 -1.99 -1.26 2.36; H3 -2.53 -0.36 2.71; H4 -2.83 -1.93 1.99; C5 -1.44 -2.00 3.61; H6 -0.74 -1.33 4.14; C7 -0.72 -3.30 3.31; H8 0.15 -3.16 2.65; H9 -0.37 -3.78 4.24; H10 -1.40 -4.02 2.81; C11 -2.62 -2.25 4.57; H12 -2.26 -2.71 5.51; H13 -3.35 -2.93 4.11; H14 -3.13 -1.31 4.82; C15 -0.72 2.58 3.75; H16 -0.06 3.41 3.42; H17 -0.93 2.71 4.83; H18 -1.67 2.69 3.21; N19 -0.16 1.28 3.45; C20 1.00 0.83 3.96; C21 1.82 1.56 4.98; H22 2.48 0.88 5.52; H23 2.44 2.31 4.46; H24 1.18 2.10 5.69; N25 1.36 -0.31 3.36; C26 2.57 -1.04 3.64; H27 2.69 -1.83 2.89; H28 2.54 -1.53 4.63; H29 3.47 -0.40 3.60; Al(s) -1.18 1.69 -0.04; Al(s) 1.23 -1.72 -0.04; Ru(s) 1.31 0.90 -0.02; Ru(s) -1.24 -0.94 0.18"}}, "notes": ["Whatever has over nine atoms other than H is in a wider cell than the rest. Each energy is taken against its own cell's clean slab."], "run_times": ["a search for a fragment's poses with the learned potential PET-MAD (141 atoms): 1,001 s on 16 vCPUs (Intel Xeon).", "a search for a step's saddles with the learned potential PET-MAD (141 atoms): 2,478 s on 16 vCPUs (Intel Xeon).", "rev-vdW-DF2 search for a saddle and its ends in our DFT code, with the learned potential PET-MAD choosing the steps, 2 runs (141 atoms): 525 to 2,540 s each on 16 vCPUs (AMD EPYC, Intel Xeon).", "rev-vdW-DF2 relaxation of a slab in our DFT code (112 atoms): 59 s on 16 vCPUs (Intel Xeon).", "rev-vdW-DF2 single point on a slab in our DFT code, with a search for lower electronic states, 3 runs (112 to 141 atoms): 43 to 1,091 s each on 16 vCPUs (AMD EPYC, Intel Xeon).", "r²SCAN+rVV10 single point on a slab in our DFT code, with a search for lower electronic states, 2 runs (112 to 141 atoms): 177 to 506 s each on 16 vCPUs (AMD EPYC, Intel Xeon).", "optB88-vdW single point on a slab in our DFT code, with a search for lower electronic states, 2 runs (112 to 141 atoms): 106 to 302 s each on 16 vCPUs (AMD EPYC, Intel Xeon).", "RPBE single point on a slab in our DFT code, with a search for lower electronic states, 2 runs (112 to 141 atoms): 67 to 69 s each on 16 vCPUs (AMD EPYC).", "searches for saddles and their ends with a learned potential, and not DFT (141 atoms): 30 s on one shared H100.", "rev-vdW-DF2 force constants of an adsorbate by finite differences in our DFT code, 5 runs (141 atoms): 1,064 to 2,578 s each on 16 vCPUs (AMD EPYC, Intel Xeon)."]}